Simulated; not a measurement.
{"formula": "MoFe3Pt12", "space_group": "P4/mmm", "property": "relaxed structure and formation energy", "method": {"name": "r²SCAN", "program": "our DFT code", "known_error": "On magnetic metals in our tests, it missed measured formation enthalpies by 0.08 eV per atom and volumes by 2% on average. Its competing phases and elements may have used any of our builds. Put on one zero, their energies agreed within 0.13 meV per atom in nine of ten, but about one magnetic run in fifty ended in another state."}, "notes": ["A learned potential took the relaxation's first steps, and DFT finished it. No distortion of lower symmetry was looked for, except any that an order of spins or orbitals brings, so the crystal may be unstable against one.", "The values with spin–orbit coupling rest on a further run, with no atom moved and the spins started along c. All the others leave it out. In our tests on six compounds, our DFT code and VASP differed by 0.01 eV per atom on average in the coupling's effect on the formation energy.", "The hull is built from a list of measured and predicted phases of these elements, in the same method. Most of those were relaxed by a learned potential and then loosely by DFT, which in a few left the potential's cell as it was.", "In our tests the cohesive energies of 22 transition metals missed by 0.4 eV per atom on average, and a compound carries its elements' errors in proportion.", "The states at the Fermi level are averaged over about 0.1 eV.", "A label such as Fe1 counts that element's sites, in the structure's order.", "The formation energy is relative to bcc Mo, ferromagnetic bcc Fe and fcc Pt.", "Our list of phases has no other structure of this formula, so none was compared.", "r²SCAN puts the magnetic metals Cr, Fe and Co too low in energy beside many of their compounds, so one that has been made can seem unstable, most of all where that element is among its competing phases. In our tests, the formation energies of CoSb, Co₂P, Zr₂Co, HfCo₂, FeGe, FeSi and Cr₃Si lay about 0.1 to 0.2 eV per atom above measured ones, but those of Pt's alloys with Cr or Fe (CrPt₃, FePt, FePt₃ and Fe₃Pt) lay about as far below.", "r²SCAN can give a metal moments that are too large, or that the real one lacks, and can choose the wrong order."], "caution": "Some of these results are doubtful; see the notes after them.", "values": {"formation_energy_eV_per_atom": -0.287, "energy_above_hull_meV_per_atom": 16, "cohesive_energy_eV_per_atom": 5.77, "band_gap_eV": 0.0, "states_at_fermi_level_per_eV_per_atom": 0.67, "unenhanced_sommerfeld_coefficient_mJ_per_K2_per_mol_of_atoms": 1.57, "density_g_per_cm3": 18.25, "volume_Å3_per_atom": 14.81, "magnetic_order": "ferrimagnetic", "kind_of_order_is_decided_in_this_method": false, "net_moment_μB_per_formula_unit": 0.78, "formation_energy_with_spin_orbit_eV_per_atom": -0.269, "band_gap_with_spin_orbit_eV": 0.0, "states_at_fermi_level_with_spin_orbit_per_eV_per_atom": 0.65, "dimensions_of_bonding": 3, "is_polar": false, "nearest_neighbours_Å": {"Fe–Pt": 2.7, "Mo–Pt": 2.75, "Pt–Pt": 2.75}, "neighbours": {"Mo": "12 Pt (4 at 2.75 and 8 at 2.76 Å) [cuboctahedron]", "Fe1 and Fe2": "12 Pt at 2.70 to 2.83 Å [cuboctahedron]", "Pt1": "4 Mo at 2.75 Å and 8 Pt at 2.76 Å [cuboctahedron]", "Pt2 and Pt3": "8 Pt at 2.75 to 2.77 Å and 4 Fe at 2.75 to 2.76 Å [cuboctahedron]", "Pt4": "8 Pt (4 at 2.75, 2 at 2.76 and 2 at 2.77 Å), 2 Mo at 2.76 Å and 2 Fe at 2.83 Å [cuboctahedron]", "Pt5": "4 Fe (2 at 2.70 and 2 at 2.75 Å) and 8 Pt (6 at 2.75 and 2 at 2.76 Å) [cuboctahedron]"}, "shortest_distances_of_other_pairs_Å": {"Fe–Fe": 3.81, "Mo–Mo": 3.9}, "lowest_mixture_of_other_formulas": [{"formula": "FePt3", "space_group": "Pm-3m", "share_of_atoms": 0.75, "formation_energy_eV_per_atom": -0.297, "structure_is_from": "the Materials Project"}, {"formula": "MoPt4", "space_group": "I4/m", "share_of_atoms": 0.156, "formation_energy_eV_per_atom": -0.279, "structure_is_by_analogy": true}, {"formula": "MoPt2", "space_group": "Immm", "share_of_atoms": 0.094, "formation_energy_eV_per_atom": -0.387, "structure_is_from": "the Materials Project"}], "energy_above_that_mixture_meV_per_atom": 16}, "structure": {"cell": {"a": 3.896, "c": 15.618}, "sites": [["Mo", "1a", 0, 0, 0], ["Fe", "1b", 0, 0, 0.5], ["Fe", "2g", 0, 0, 0.2562], ["Pt", "1c", 0.5, 0.5, 0], ["Pt", "1d", 0.5, 0.5, 0.5], ["Pt", "2h", 0.5, 0.5, 0.2508], ["Pt", "4i", 0, 0.5, 0.125], ["Pt", "4i", 0, 0.5, 0.3758]], "relaxed_in": "r²SCAN", "before_relaxation": {"source": "a calculated one from the Alexandria database", "space_group": "P4/mmm", "cell": {"a": 3.938, "c": 15.629}, "sites": [["Mo", "1a", 0, 0, 0], ["Fe", "1b", 0, 0, 0.5], ["Fe", "2g", 0, 0, 0.2572], ["Pt", "1c", 0.5, 0.5, 0], ["Pt", "1d", 0.5, 0.5, 0.5], ["Pt", "2h", 0.5, 0.5, 0.251], ["Pt", "4i", 0, 0.5, 0.1255], ["Pt", "4i", 0, 0.5, 0.3759]]}}, "notes_on_the_results": {"notes": ["The magnetic order is undecided, since the lowest states are too close to rank with confidence."]}, "run_times": {"relaxation_and_ground_state": ["The learned potential PET-OMat, first guess at the structure, which DFT may not use (16 atoms): 8 s on 4 vCPUs (AMD EPYC).", "Our DFT code, r²SCAN single point, 4 runs (16 atoms): from 19 s (243 k-points, light settings) to 34 s (200 k-points, spin-polarised, light settings) on 4 vCPUs (AMD EPYC), summing to 1.7 min.", "Our DFT code, r²SCAN single point, 19 runs (spin-polarised): from 11 s (16 atoms, 243 k-points, light settings) to 3.5 min (32 atoms, 576 k-points) on 16 vCPUs, summing to 16 min.", "Our DFT code, r²SCAN relaxation, 3 runs (spin-polarised): from 21 s (16 atoms, 196 k-points, 4 steps) to 85 s (32 atoms, 80 k-points, 5 steps) on 16 vCPUs (AMD EPYC), summing to 2.9 min.", "Our DFT code, r²SCAN single point, 2 runs (32 atoms, 128 k-points, spin-polarised, light settings): 2.3 to 3.2 min each on 16 vCPUs (AMD EPYC).", "Our DFT code, r²SCAN single point with band energies (32 atoms, 576 k-points, bands at 112 k-points, spin-polarised): 3.6 min on 16 vCPUs (AMD EPYC).", "Our DFT code, r²SCAN single point with density of states (32 atoms, 42 k-points, 336-point k-mesh for the density of states, spin-polarised): 58 s on 16 vCPUs (AMD EPYC).", "Our DFT code, r²SCAN+SOC single point with density of states (32 atoms, 42 k-points, 336-point k-mesh for the density of states): 4.3 min on 16 vCPUs (AMD EPYC).", "Together these used 8.9 vCPU-hours."]}}